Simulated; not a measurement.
{"step": "SiF2I* → SiF2* + I*", "face": "CoSi₂(110)", "about": "Part of a network of reactions for the thermal atomic layer deposition of CoSi2 on itself. The slab was cut from the crystal at rev-vdW-DF2's lattice (a = 5.349 Å), and is 7.6 Å thick, with its lowest 60% of atoms held and Co and Si outermost. In rev-vdW-DF2 its surface energy is 16% above that of the lowest face that was tried, (111), at chemical potentials midway between those of the film's equilibria with its two neighbouring solids. In rev-vdW-DF2's tests of this slab with Cl, CO and an adatom, a finer k-mesh than the energies' moved an energy of adsorption by up to 0.03 eV (1.8%), a wider cell (where the site was the same) by 0.02 eV (1.3%), and more held layers by 0.03 eV (1.8%), where the percentages are of those energies' mean size.", "method": "Plane-wave PAW DFT in our DFT code. rev-vdW-DF2 made the structures and vibrations, from starts that learned potentials proposed, and r²SCAN+rVV10, optB88-vdW and RPBE are single points on those structures. optB88-vdW is close kin to rev-vdW-DF2, so their agreement shows little, and RPBE has no dispersion, so it binds large fragments too weakly. A star marks what is adsorbed. Each fragment is alone in its cell on a clean face, where a film that grows is crowded and rough. Energies are electronic, with no zero-point energy unless they say so. The slab is Co30Si60, with its lowest 54 atoms held, in a cell of 1.21 nm² by 25 Å, with a dipole correction. Its k-mesh is 2×2 shifted for structures and 3×3 shifted for energies, which are extrapolated from a Gaussian smearing of 0.2 eV. Each energy had a search for lower electronic states. rev-vdW-DF2's also tested for a magnet, and the other methods have spin only where it found one. Wavenumbers are with the slab held still, so by the reduced mass the stretch of a bond to one of its atoms is too low, by up to about half where that atom is much the lighter. Reactants and products are each at their lowest found, and apart, from runs that aren't among those timed here. Atoms count as bonded within 1.22 times the sum of their covalent radii plus 0.1 Å, and hollows of different stacking aren't told apart.", "search": "The learned potential PET-MAD began 18 scans and 40 guesses with the bonds half made, and refined the lowest, which it also tried at 24 other places. Another learned potential climbed from 32 copies of the lowest tops. DFT tried 4 of the lowest paths, and a lower one may exist. Moves between sites and conformers are taken to be faster than the step. One calculator jumped between all these structures, which is the likely cause of any warning on its trajectory's energy.", "known_errors": ["Against 15 barriers of small molecules on Ru, Rh, Ir and NiAl, derived from measurements (three are those of functionals that match molecular beams, one of them RPBE), the mean absolute error was 0.41 eV (46% of the mean size) in rev-vdW-DF2, 0.50 (55%) in r²SCAN+rVV10, 0.35 (39%) in optB88-vdW and 0.16 (18%) in RPBE. On average rev-vdW-DF2 put the 7 from the gas 0.56 eV (77%) too low, the 5 splittings on the surface 0.29 eV (31%) too low and the 3 recombinations 0.28 eV (22%) too high. In rev-vdW-DF2, 29 differences between them of over 0.2 eV (0.87 on average) were 58% off, and 86% had the right sign. So rev-vdW-DF2 missed our pass mark (0.2 eV and 25%, with differences under 50% off and 85% right in sign). RPBE met it. Trends between faces are barely tested. No measured case had a halogen, a precursor or a large ligand, or was on Mo or a silicide.", "A random 162 steps were searched again on PET-MAD alone, about three times as hard and from another seed. In rev-vdW-DF2 its top was over 0.1 eV lower (about 14% of a typical barrier) in 24, and that much higher in 11. Only 10 of the lower ones were converged saddles that lead to the products, and those were at most 0.5 eV lower.", "As a test of the program alone, VASP made r²SCAN+rVV10 single points on the same structures for 1099 steps of smaller fragments without spin. Its barriers differed from our DFT code's by a mean 0.004 eV (0.6% of their mean size), and by at most 0.03."], "outcome": "The top is a saddle that was converged on DFT's forces, with a negative curvature along its mode. DFT relaxations from its two sides gave the structures before and after it. Those could stop at 0.05 eV/Å, so either may be a shelf and no true minimum.", "top_above_the_reactants_eV": {"rev-vdW-DF2": 0.09, "r²SCAN+rVV10": 0.02, "optB88-vdW": 0.12, "RPBE": 0.18, "range": "0.16 eV, 156% of their mean size (0.10 eV without RPBE)"}, "reaction_energy_eV": {"rev-vdW-DF2": 0.07, "r²SCAN+rVV10": -0.07, "optB88-vdW": 0.1, "RPBE": 0.15, "range": "0.22 eV, of values near zero (0.17 eV without RPBE)", "signs": "differ"}, "rates": {"about": "By transition-state theory, at kT/h over the highest in free energy of the top and the two sides, with no tunnelling, diffusion or count of equivalent paths. Where two fragments meet, a constant is per site, and is to be multiplied by both coverages. The adsorbate's atoms vibrate harmonically on a rigid slab, with imaginary modes and those under 50 cm⁻¹ raised to that, which understates the entropy of what is loosely bound.", "°C": [200, 300, 400], "forward": {"rev-vdW-DF2_zero_point_change_to_the_top_eV": -0.01, "rev-vdW-DF2_prefactor_over_the_top_at_300_°C_per_s": "7.9e+12", "log10_rate_constant_per_s": {"rev-vdW-DF2": [12.0, 12.2, 12.3], "r²SCAN+rVV10": [12.8, 12.8, 12.8], "optB88-vdW": [11.7, 11.9, 12.1], "RPBE": [11.0, 11.4, 11.6], "range": [1.8, 1.4, 1.2], "range_without_RPBE": [1.1, 0.9, 0.7]}}, "backward": {"rev-vdW-DF2_zero_point_change_to_the_top_eV": -0.01, "rev-vdW-DF2_prefactor_over_the_top_at_300_°C_per_s": "3.6e+12", "log10_rate_constant_per_s": {"rev-vdW-DF2": [12.3, 12.4, 12.4], "r²SCAN+rVV10": [11.7, 11.8, 12.0], "optB88-vdW": [12.4, 12.4, 12.4], "RPBE": [12.2, 12.3, 12.3], "range": [0.7, 0.6, 0.4], "range_without_RPBE": [0.7, 0.6, 0.4]}}}, "in_rev-vdW-DF2": {"apart": {"SiF2I*": "Si to 1 Co; I to 1 Co", "SiF2*": "Si to 1 Co and 1 Si", "I*": "I to 1 Co and 1 Si"}, "along_the_path": {"before": {"eV_against_the_top_on_the_structures_mesh": -0.08, "parting_Si2–I4_Å": 2.73, "bonded": "Si to 1 Co; I to 1 Co"}, "top": {"eV_against_the_top_on_the_structures_mesh": 0.0, "parting_Si2–I4_Å": 3.63, "bonded": "Si to 1 Co; I to 1 Co and 1 Si"}, "after": {"eV_against_the_top_on_the_structures_mesh": -0.09, "parting_Si2–I4_Å": 4.51, "bonded": "Si to 1 Co and 1 Si; I to 1 Co and 1 Si"}}, "at_the_top": {"bonds_to_the_slab_Å": {"Si2–Co(s)": [2.11], "I4–Co(s)": [2.66], "I4–Si(s)": [2.73]}, "own_bonds_Å": {"F1–Si2": 1.6, "Si2–F3": 1.6}, "bader_charge_e": -0.1, "bader_charges_e": {"F1": -0.85, "Si2": 1.9, "F3": -0.85, "I4": -0.29}, "work_function_eV": {"clean": 5.09, "with_it": 5.18}, "d_band_centre_of_the_bonded_atoms_when_clean_eV": -1.17, "largest_move_of_a_slab_atom_Å": 0.17, "wavenumbers_cm-1": "28i 33 49 53 53 110 172 205 223 378 842 863", "structure_Å": "F1 0.00 0.00 3.14; Si2 -0.83 -0.96 2.17; F3 -1.46 -2.00 3.21; I4 -3.41 1.59 2.22; Co(s) -0.96 -0.99 0.06; Co(s) -2.27 2.58 0.03; Si(s) -2.76 0.32 -0.10"}}, "run_times": ["a search for a fragment's poses with the learned potential PET-MAD (94 atoms): 986 s on 16 vCPUs (Intel Xeon).", "a search for a step's saddles with the learned potential PET-MAD (94 atoms): 1,691 s on 16 vCPUs (Intel Xeon).", "rev-vdW-DF2 search for a saddle and its ends in our DFT code, with the learned potential PET-MAD choosing the steps, 2 runs (94 atoms): 285 to 1,933 s each on 16 vCPUs (AMD EPYC, Intel Xeon).", "rev-vdW-DF2 relaxation of a slab in our DFT code (90 atoms): 25 s on 16 vCPUs (AMD EPYC).", "rev-vdW-DF2 single point on a slab in our DFT code, with a search for lower electronic states, 3 runs (90 to 94 atoms): 59 to 470 s each on 16 vCPUs (AMD EPYC, Intel Xeon).", "r²SCAN+rVV10 single point on a slab in our DFT code, with a search for lower electronic states, 2 runs (90 to 94 atoms): 132 to 728 s each on 16 vCPUs (AMD EPYC, Intel Xeon).", "optB88-vdW single point on a slab in our DFT code, with a search for lower electronic states, 2 runs (90 to 94 atoms): 71 to 154 s each on 16 vCPUs (Intel Xeon).", "RPBE single point on a slab in our DFT code, with a search for lower electronic states, 2 runs (90 to 94 atoms): 38 to 69 s each on 16 vCPUs (AMD EPYC, Intel Xeon).", "searches for saddles and their ends with a learned potential, and not DFT (94 atoms): 28 s on one shared H100.", "rev-vdW-DF2 force constants of an adsorbate by finite differences in our DFT code (94 atoms): 562 s on 16 vCPUs (Intel Xeon)."]}